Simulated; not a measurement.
{"formula": "Mg(ClO4)2", "space_group": "P2_1/c", "property": "refractive index and optical absorption", "method": {"name": "r²SCAN by independent particles, moved to HSE06's gap, without excitons, local fields, phonons or spin–orbit coupling", "program": "dft", "known_error": "In our tests on 54 crystals with direct gaps over 1.2 eV, it missed the refractive index measured below the gap by 3% on average, while Abbe numbers were about a quarter too high, and absorption near the edge was often only half the measured."}, "notes": ["The onsets share the error of HSE06's gap. In our tests on 19 crystals other than halides to which it gave over 6 eV, HSE06 missed the measured gap, mostly an edge of absorption, by 0.65 eV on average, and was usually too narrow.", "The remaining notes are on the crystal's structure and ground state.", "The gap in r²SCAN is typically 20 to 30% too narrow, by our tests."], "structure": {"cell": {"a": 4.874, "b": 8.482, "c": 7.865, "beta": 119.54}, "sites": [["Mg", "2a", 0, 0, 0], ["Cl", "4e", 0.308, 0.1705, 0.7491], ["O", "4e", 0.0621, 0.1199, 0.7906], ["O", "4e", 0.2765, 0.1606, 0.2158], ["O", "4e", 0.2882, 0.09, 0.5865], ["O", "4e", 0.388, 0.6441, 0.5749]], "relaxed_in": "r²SCAN", "starting_structure": "a measured one from the Crystallography Open Database"}, "values": {"refractive_index_at_long_wavelengths": 1.59, "electronic_permittivity": 2.52, "refractive_index_at_589_nm": 1.6, "refractive_index_at_589_nm_by_polarisation": {"perpendicular to the bc plane": 1.59, "along b": 1.59, "along c": 1.61}, "birefringence_at_long_wavelengths": 0.018, "birefringence_at_589_nm": 0.018, "abbe_number": 77, "onset_of_direct_absorption_at_1_per_μm_eV": 8.66, "onset_above_band_gap_eV": 0.79, "onset_of_direct_absorption_at_10_per_μm_eV": 9.05, "direct_absorption_at_589_nm_per_μm": 0, "efficiency_of_an_ideal_solar_cell_0.5_μm_thick_by_direct_absorption_percent": 0.0}, "ground_state": {"method": "r²SCAN", "program": "dft", "energy_above_hull_meV_per_atom": 83, "magnetic_order": "none"}, "notes_on_the_results": {"notes": ["Every transition is moved up by 1.32 eV, which makes the least direct gap 7.91 eV, as in HSE06. The band gap in HSE06 is 7.87 eV, and without phonons nothing is absorbed between the two.", "The transition across r²SCAN's least direct gap, at Γ, is forbidden or nearly so: its Kane energy 2|p|²/m is under 0.01 eV. The first transition at that point whose mean Kane energy is 1 eV or more lies 1.57 eV higher.", "Direct absorption that is under 1 per μm, but can still matter in a thick piece, begins at the least direct gap of 7.91 eV.", "Some polarisation reaches 1 per μm at 8.61 eV, and at 8.73 eV all of them do, a spread of 0.11 eV. The first polarisation lies along a and the last at 40° from c, 82° apart.", "Up to 15 eV, the mean ε₂, smoothed, has peaks of 4.7 at 10.3 eV and 4.3 at 12.7 eV."]}, "run_times": {"this_property": ["HSE06 single point with band energies (22 atoms, 20 k-points, bands at 6 k-points): 19 s on 16 vCPUs (AMD EPYC).", "r²SCAN single point with independent-particle optics, 2 runs (22 atoms, 60 k-points): 27 s (1 k-point for the optics, 48 empty bands) and 6.0 min (71 empty bands) on 4 vCPUs (AMD EPYC).", "Together these used 31 vCPU-minutes."]}}